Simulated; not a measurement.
{"formula": "CaAg2PdF6", "space_group": "C2/m", "property": "Seebeck coefficient against doping and temperature", "of": {"carriers": "holes"}, "method": {"name": "Boltzmann equation at a constant relaxation time, on HSE06's bands with spin–orbit coupling, as our own script fitted them to its levels and r²SCAN's", "program": "The DFT code and BoltzTraP2 26.3.1", "known_error": "In our only tests with gaps over 1 eV in r²SCAN, on three oxides and TiCoSb, whose gaps reach 2.2 eV, it fell short of all 14 measured coefficients, typically by a third."}, "notes": ["BoltzTraP2 interpolated the bands from 158 k-points that symmetry leaves distinct, and misses further points near the edges by about 1 meV.", "Each mass is that of one parabolic band with as many holes and the same conductivity or Seebeck coefficient.", "While one sign of carrier conducts, the coefficient depends on how the relaxation time changes with energy, and not on its length. The second set of values has scattering in proportion to the density of states, which in doped crystals missed measurements by more, nearly always falling short, and sometimes had the wrong sign.", "Doping only moves the Fermi level in the static crystal's bands, which is crude at 10²¹ per cm³. Phonon drag and polarons are left out, and whether the crystal can be so doped or so heated isn't calculated.", "The remaining notes are on the crystal's structure and ground state.", "r²SCAN puts Cu's and Ag's filled d levels too high, so such a compound's gap is typically 1 to 2 eV too narrow, and can close."], "caution": "Some of these results are doubtful; see the notes after them.", "structure": {"cell": {"a": 11.314, "b": 6.111, "c": 4.307, "beta": 101.25}, "sites": [["Ag", "4i", 0.2783, 0, 0.7938], ["Ca", "2a", 0, 0, 0], ["Pd", "2d", 0, 0.5, 0.5], ["F", "4i", 0.1857, 0, 0.2806], ["F", "8j", 0.088, 0.2749, 0.7771]], "relaxed_in": "r²SCAN", "starting_structure": "a calculated one from the Alexandria database"}, "values": {"net_doping_per_cm3": [1e+18, 1e+19, 1e+20, 1e+21], "seebeck_coefficient_microvolt_per_K": {"300 K": [779, 580, 382, 182], "600 K": [818, 619, 421, 219], "900 K": [834, 635, 436, 235]}, "seebeck_coefficient_with_scattering_by_density_of_states_microvolt_per_K": {"300 K": [799, 600, 403, 208], "600 K": [843, 644, 446, 244], "900 K": [856, 658, 459, 257]}, "seebeck_coefficient_by_axis_microvolt_per_K": {"best conducting": {"300 K": [785, 586, 387, 185], "600 K": [813, 615, 416, 213], "900 K": [824, 626, 427, 224]}, "second": {"300 K": [746, 548, 350, 156], "600 K": [833, 634, 436, 244], "900 K": [865, 666, 468, 270]}, "third": {"300 K": [795, 597, 400, 213], "600 K": [889, 691, 493, 296], "900 K": [906, 708, 510, 308]}}, "conductivity_over_relaxation_time_1e18_per_ohm_m_s": {"300 K": [0.0038, 0.038, 0.38, 3.6], "600 K": [0.0033, 0.033, 0.33, 3.2], "900 K": [0.003, 0.03, 0.3, 2.9]}, "conductivity_over_relaxation_time_by_axis_1e18_per_ohm_m_s": {"best conducting": {"300 K": [0.0094, 0.094, 0.94, 9.2], "600 K": [0.0083, 0.083, 0.83, 8.1], "900 K": [0.0072, 0.072, 0.72, 7.0]}, "second": {"300 K": [0.0018, 0.018, 0.18, 1.5], "600 K": [0.0015, 0.015, 0.14, 1.4], "900 K": [0.0015, 0.015, 0.15, 1.5]}, "third": {"300 K": [0.00017, 0.0017, 0.017, 0.16], "600 K": [0.00022, 0.0022, 0.022, 0.24], "900 K": [0.00029, 0.0029, 0.029, 0.3]}}, "fermi_level_below_the_valence_band_top_eV": {"300 K": [-0.19, -0.13, -0.07, 0.0], "600 K": [-0.4, -0.29, -0.17, -0.04], "900 K": [-0.63, -0.45, -0.28, -0.09]}, "conductivity_mass_in_electron_masses": {"300 K": [7.4, 7.4, 7.5, 7.8], "600 K": [8.5, 8.5, 8.5, 8.7], "900 K": [9.4, 9.4, 9.4, 9.6]}, "seebeck_mass_in_electron_masses": {"300 K": [9.1, 9.1, 9.0, 8.2], "600 K": [6.2, 6.2, 6.1, 5.7], "900 K": [4.6, 4.6, 4.6, 4.3]}, "highest_power_factor_over_relaxation_time_1e10_W_per_m_K2_s": {"300 K": 12, "600 K": 16, "900 K": 16}, "doping_at_that_power_factor_per_cm3": {"300 K": 1e+21, "600 K": 1e+21, "900 K": 1e+21}, "seebeck_coefficient_at_that_power_factor_microvolt_per_K": {"300 K": 185, "600 K": 219, "900 K": 235}, "gap_of_these_bands_eV": 3.35}, "ground_state": {"method": "r²SCAN", "program": "dft", "energy_above_hull_meV_per_atom": 72, "magnetic_order": "none"}, "notes_on_the_results": {"notes": ["The holes are so heavy that they may hop rather than move in bands, which the calculation assumes.", "The bands are r²SCAN's, corrected by a fit to HSE06's own levels at 43 k-points. Near the edges the fit misses a point that is left out of it by about 2 meV, on average.", "The bands have a gap of 3.35 eV, against a gap of 1.62 eV in r²SCAN with spin–orbit coupling.", "Within 0.3 eV of their top, the valence bands have maxima at the zone-boundary point k = (0.5, 0.5, 0) (one valley). Here k is in the reciprocal axes of the conventional cell. Valleys with a barrier of under 15 meV between them count as one.", "The values without an axis are for grains of all orientations side by side. In so low a symmetry the axes are the conductivity's principal ones, which are found anew at each doping and temperature. It can conduct under 5% as well along the third as it does at best, so the coefficient there is of little use.", "The highest power factor is sought among the dopings of 10¹⁷ to 10²¹ per cm³ that give the coefficient the carriers' own sign, and leave the Fermi level within 0.5 eV of the gap. At 600 and 900 K it is still rising at one of those limits."]}, "run_times": {"this_property": ["r²SCAN+SOC single point with band energies, 4 runs (10 atoms, 60 k-points): from 10 s (bands at 80 k-points) to 69 s (bands at 102 k-points) on 16 vCPUs, summing to 2.1 min.", "Gaussian-process model of a hybrid's correction to the bands, 3 runs: 1 to 2 s each on 4 vCPUs (Intel Xeon), summing to 4 s.", "HSE06+SOC single point with band energies, 2 runs (10 atoms, 32 k-points, light settings): 72 s (bands at 18 k-points) and 80 s (bands at 12 k-points) on 16 vCPUs (Intel Xeon).", "BoltzTraP2, band interpolation and Boltzmann transport (10 atoms, 10 bands, 158 irreducible k-points): 7 s on 4 vCPUs (Intel Xeon).", "BoltzTraP2, band interpolation and search for valleys (10 atoms, 10 bands, 158 irreducible k-points): 2 s on 4 vCPUs (Intel Xeon).", "Together these used 76 vCPU-minutes."]}}